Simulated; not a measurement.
{"formula": "K3La3SnS8", "space_group": "R-3m", "property": "band gap", "method": {"name": "HSE06, without phonons or spin–orbit coupling, but for the values that name the coupling", "program": "dft", "known_error": "In our tests on 150 semiconductors to which it gave 1 to 4 eV, HSE06 missed the measured gap by 0.3 eV on average, and was up to about 1 eV too narrow in ionic ones."}, "notes": ["The change that spin–orbit coupling makes to the gap is from HSE06 made self-consistent with it.", "In our tests on 16 gaps under 4 eV, HSE06 with the coupling was 0.2 eV narrower than measured on average, and it can be 1 eV narrower in an ionic crystal."], "values": {"band_gap_eV": 1.78, "gap_type": "direct", "valence_top_at": "Γ", "conduction_bottom_at": "Γ", "least_direct_gap_eV": 1.78, "band_gap_with_spin_orbit_eV": 1.73, "least_direct_gap_with_spin_orbit_eV": 1.73}, "structure": {"cell": {"a": 8.324, "c": 22.122}, "sites": [["K", "9d", 0.5, 0, 0.5], ["La", "9e", 0.5, 0, 0], ["Sn", "3a", 0, 0, 0], ["S", "6c", 0, 0, 0.2629], ["S", "18h", 0.151, 0.849, 0.0662]], "relaxed_in": "r²SCAN+rVV10", "starting_structure": "a calculated one from the Alexandria database"}, "ground_state": {"method": "r²SCAN+rVV10", "program": "dft", "energy_above_hull_meV_per_atom": 65, "band_gap_eV": 1.2, "band_gap_with_spin_orbit_eV": 1.16, "magnetic_order": "none"}, "run_times": {"this_property": ["HSE06 single point with band energies (15 atoms, 50 k-points, bands at 3 k-points): 87 s on 16 vCPUs (Intel Xeon).", "HSE06 single point (15 atoms, 2×2×2 k-mesh): 12 s on 16 vCPUs (Intel Xeon).", "HSE06+SOC single point (15 atoms, 2×2×2 k-mesh): 34 s on 16 vCPUs (Intel Xeon).", "Together these used 35 vCPU-minutes."]}}